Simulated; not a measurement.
{"formula": "NbCrSi", "space_group": "Pnma", "property": "magnetic ground state among collinear orders", "method": {"name": "r²SCAN", "program": "dft", "known_error": "On metals of V to Ni other than oxides and halides in our tests, it told rightly whether a magnet has a net moment or is an antiferromagnet in 82 of 96, made strong magnets' net moments 14% too large on average, and gave moments to 13 of 22 that have no magnetic order. Its competing phases and elements may have used any of our builds. Put on one zero, their energies agreed within 0.13 meV per atom in nine of ten, but about one magnetic run in fifty ended in another state."}, "notes": ["The moments are spins alone, and a site's is that within a sphere whose radius is about 0.4 of its atom's shortest bond.", "Plain r²SCAN's moments in the antiferromagnetic metals that we tested were about right where the measured ones are large, but 1 to 2 μB too high where those are about 2 μB or less. Plain r²SCAN also gives moments, small or large, to many metals that have no magnetic order."], "caution": "Some of these results are doubtful; see the notes after them.", "values": {"magnetic_order": "antiferromagnetic", "kind_of_order_is_decided_in_this_method": true, "net_moment_μB_per_formula_unit": 0.0, "site_moments_μB": {"Nb": [0.22, -0.22], "Cr": [2.42, -2.42]}, "list_of_orders": [{"order": "the ground state's order (spins opposed in all of the Cr–Cr pairs at 2.66 Å and none at 4.32 Å)", "energy_meV_per_magnetic_atom": -286}, {"order": "spins opposed in all of the Cr–Cr pairs at 2.66 Å and half at 4.32 Å", "energy_meV_per_magnetic_atom": -191}, {"order": "spins opposed in all of the Cr–Cr pairs at 2.66 Å and all at 4.32 Å", "energy_meV_per_magnetic_atom": -161}, {"order": "spins opposed in none of the Cr–Cr pairs at 2.66 Å and half at 4.32 Å", "energy_meV_per_magnetic_atom": -18.9}, {"order": "parallel spins (1.6 μB on Cr)", "energy_meV_per_magnetic_atom": 0}]}, "structure": {"cell": {"a": 6.297, "b": 3.679, "c": 7.601}, "sites": [["Nb", "4c", 0.0348, 0.25, 0.1732], ["Cr", "4c", 0.1368, 0.25, 0.555], ["Si", "4c", 0.2583, 0.25, 0.8638]], "relaxed_in": "r²SCAN", "starting_structure": "a calculated one from the Open Quantum Materials Database"}, "ground_state": {"method": "r²SCAN", "program": "dft", "energy_above_hull_meV_per_atom": 0}, "notes_on_the_results": {"notes": ["By their coarse meshes of k-points, the list's energies can be several meV off.", "Spins are opposed in all of the Cr–Cr pairs at 2.66 Å and in none at 3.68 Å. The spins form alternating (010) layers, 1.8 Å apart.", "This is the lowest state found from 31 collinear starts. The list's distances and energies, per Cr, are from rougher runs with fewer k-points, on one structure close to the final one. With the two compared states relaxed and with the full k-points, this state lies 168 meV per Cr below parallel spins. The list leaves out further states, from +9.3 up."]}}